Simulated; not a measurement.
{"formula": "K2NaInH6", "space_group": "Fm-3m", "property": "spin–orbit splittings at the band edges", "method": {"name": "r²SCAN with spin–orbit coupling", "program": "dft", "known_error": "In our tests on 11 semiconductors with no atom heavier than tellurium, r²SCAN's split-off energies were typically 5% under the measured ones (in Carrier and Wei, arXiv:cond-mat/0403409), while its gaps are usually too narrow, and its spin splittings have had only one test against measurement (Sakano et al., arXiv:1205.3005)."}, "notes": ["The bands, and so the gap, were made self-consistent with spin–orbit coupling, with no atom moved.", "The crystal has an inversion, which with time reversal keeps every level twofold, so no band's spins are split.", "The remaining notes are on the crystal's structure and ground state.", "The gap in r²SCAN is typically 20 to 30% too narrow, by our tests."], "values": {"r²SCAN_gap_without_the_coupling_eV": 1.74, "r²SCAN_gap_with_the_coupling_eV": 1.74, "valence_top_at": "X", "conduction_bottom_at": "Γ", "valence_spin_splitting_meV": 0, "valence_spin_splitting_coefficient_α_eV_Å": 0, "conduction_spin_splitting_meV": 0, "conduction_spin_splitting_coefficient_α_eV_Å": 0}, "structure": {"cell": {"a": 8.389}, "sites": [["K", "8c", 0.25, 0.25, 0.25], ["Na", "4a", 0, 0, 0], ["In", "4b", 0.5, 0.5, 0.5], ["H", "24e", 0.2676, 0, 0]], "relaxed_in": "r²SCAN", "starting_structure": "a calculated one from the Alexandria database"}, "ground_state": {"method": "r²SCAN", "program": "dft", "energy_above_hull_meV_per_atom": 16, "magnetic_order": "none"}, "notes_on_the_results": {"notes": ["Without the coupling, neither edge is a threefold level that lies clear of the other bands, so no split-off energy is given."]}, "run_times": {"this_property": ["r²SCAN+SOC single point with band energies (10 atoms, 4×4×4 k-mesh, with a search for the band edges over many further k-points): 5 s on 16 vCPUs (Intel Xeon)."]}}